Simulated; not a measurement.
{"property": "capture of carriers at a defect's level", "host": "rutile GeO₂", "formula": "GeO2", "space_group": "P4_2/mnm", "defect": "W on a site of Ge", "symbol": "W_Ge", "level": "(+2/+1)", "series": ["Capture at the levels of W_Ge in rutile GeO₂", "Capture at the (+2/+1) level of W_Ge in rutile GeO₂, alone and with a neighbouring defect", "Capture at the (+2/+1) level of defects on a site of Ge in rutile GeO₂", "Capture at the (+2/+1) level of W on a cation's site, in several hosts"], "method": "Every value is calculated by DFT, and not measured, in our plane-wave PAW DFT code. Each is under its method's name: the screened hybrid HSE06; DD-r²SCAN, which is r²SCAN with a share of 1/ε∞ = 0.249 of unscreened exact exchange; the middle-range hybrid HISS; or plain r²SCAN, whose gap is too narrow. The cell has 144 sites, on r²SCAN's lattice, with one mean-value k-point and smooth cutoffs centred on 510 eV (HSE06 and HISS) and 540 eV (DD-r²SCAN and r²SCAN). Each charge's start came from a search of many sites, shapes and spins in r²SCAN and HSE06. HSE06 relaxed those starts. To find two states that a downhill path joins, one charge's structure is then given the other charge and relaxed. Each method relaxed both states at those spins, and followed each along the line through the minima, with closed shells kept unpolarised. Lower electronic states were searched for at both minima's structures, and not at the other points. The points take a looser SCF tolerance than the default, which moved a test's energy by under 0.2 meV. Where the carrier leaves its orbital on the defect, the difference of the two curves is extended as a straight line. Levels have Kumagai and Oba's correction (Phys. Rev. B 89, 195205), and count from that method's own band edges. The ions beyond the cell are added, as a second vibration that a point charge displaces, to the relaxation energies, Huang–Rhys factors, light, barriers and cross-sections. Cross-sections follow Alkauskas, Yan and Van de Walle (Phys. Rev. B 90, 075202), on each method's anharmonic curves. All take HSE06's electron–phonon coupling with the bands within 26 meV of the edge, uncorrected for the cell's charge, and a point charge's Sommerfeld factor at HSE06's harmonic mean mass. That analysis is by our own code. There is no spin–orbit coupling, dispersion term, vibrational entropy or narrowing of the gap by vibrations.", "lab_check": {"result": "This kind missed most of the marks that were set before it was compared with measurements. Only its levels passed. The figures are HSE06's, mostly for Si, Ge and GaN, and no gate oxide or silicon nitride was checked.", "levels": "Passed in HSE06 and DD-r²SCAN, and missed in the other two. 55 of 57 were found, and missed by 0.13 eV on average (10% of the gap), and by up to 0.67. DD-r²SCAN's missed by 0.13, HISS's by 0.18 and r²SCAN's by 0.28. Differences within a host missed by 0.14 eV, which is 90% of their mean size, though those over 0.2 eV had the right sign in 93% of pairs. The only three in oxides (Ga₂O₃ and ZnO) were all about 0.4 eV too shallow (34 to 71% of their depth). HSE06's gaps of GaN and AlN are 8% too narrow, and the other hybrids' 5 to 16% too wide. Oxides' gaps may be further off.", "relaxation_energies": "Missed. 20 were too large by 0.17 eV on average (53% of the measured mean), as an offset and not a factor, and the other hybrids' were larger still. In GaN about 0.07 eV of that comes from how the measured ones are defined. Changes within a host were good to 28%, and those over 0.1 eV had the right sign in 96% of pairs. Ten phonon energies were 37% too low, largely as they leave out the ions beyond the cell.", "light": "Missed. All 16 energies were too low, by 0.45 eV on average (17%; DD-r²SCAN's missed by 12% and HISS's by 11%) and by up to 1.3 in ZnO, though changes over 0.2 eV within a host all had the right sign. Ten widths in GaN were within 11% on average, but their order was unreliable.", "cross_sections": "Missed badly. 30 of 44 got a value. The 16 that release under three times their relaxation energy were off by a median factor of 10, and by up to 10⁵. The other 14 were off by a median factor of about 6,000, and by up to 10¹⁰ or more, nearly all too low, as were all 7 at attractive centres.", "barriers": "Missed. The cross-sections' own had a value for only 11, which missed by 0.02 eV on average, or as much as their size. Of the 16 classical barriers on the curves, 8 were under 0.1 eV, and the rest were 0.12 to 2.3 eV. So a high barrier or a small cross-section here doesn't show that the real capture is slow."}, "known_error": "A random sample, of 69 levels of 25 defects, was repeated in HSE06 in a cell about twice as large, at one k-point. In gaps over 2 eV the levels moved by 0.3% of the gap on average, the relaxation energies by 1.5% of their mean and the barriers by 5% of theirs. In narrower gaps those were 1.3%, 7% and 27%, the last mostly in a few cases. Cross-sections typically moved under twofold, but at worst by over 10⁵ (in Ge). By the later, fuller set of those repeats, about one in nine distances between the minima, and one in seven Huang–Rhys factors, moved by 10% or more. Searching 26 crossings in all coordinates changed their barriers by about 20% of their mean, and lowered 5 by over 0.1 eV. In a small cell, VASP's HSE06 repeated 172 sums of the two relaxation energies to 0.3% of their mean in the wider gaps, and to 0.5% in the narrower. In one more it ended in another electronic state, and was 55% higher. A barrier that rests on an extended curve is rough. Searching 47 defects again, with three times the random moves, found a state that was over 0.1 eV lower at 5 of their 154 stable charges (3%), all in oxides.", "definitions": "Q is the mass-weighted distance along the straight line from the higher charge's minimum (x = 0) to the lower's (x = 1). A charge's relaxation energy is its energy at the other's structure above its own minimum. Its phonon energy is from the cell's curvature along Q about that minimum, and its Huang–Rhys factor counts the phonons in its relaxation. A barrier on the curves is the least classical energy at which the two states meet, with the carrier at its band's edge. Tunnelling or a crossing off the line can make a real activation energy far lower, and a repulsive centre's field adds to it. Marcus's is (released − λ)²/4λ, for the mean relaxation energy λ, where the two are within twofold. A capture is inverted if it releases more than the final charge's relaxation energy. Light's energies are vertical ones, between the level and that band's edge. They're given where they lie in the gap and both charges keep the carrier on the defect, and don't show that it glows. A width is at half height, for a Gaussian. It takes one vibration along the line for all those in the cell, and so is narrower than they would give wherever soft and stiff ones both take part. A cross-section is for direct capture by many phonons alone, into one final structure, and is the coefficient over √(3kT/m), with the density-of-states mass. It leaves out capture through excited or hydrogen-like states, other vibrations, Auger capture and light, so a real one can be far larger. The carrier is taken to be in its band, though many oxides trap holes by themselves. A host's atom between the sites, with an empty site beside it, has sometimes just swung aside by about 1 Å, with its bonds whole. A small v is a vacancy.", "band_gap_eV": {"HSE06": 3.77, "DD-r²SCAN": 5.0, "HISS": 5.04, "r²SCAN": 2.5}, "level_above_valence_band_eV": {"HSE06": 1.51, "DD-r²SCAN": 1.96, "HISS": 1.95, "r²SCAN": 0.76}, "distance_between_the_minima_u½Å": {"HSE06": 1.2, "DD-r²SCAN": 1.24, "HISS": 1.25, "r²SCAN": 1.15}, "longest_move_of_an_atom_Å": {"HSE06": 0.08, "DD-r²SCAN": 0.08, "HISS": 0.08, "r²SCAN": 0.07}, "part_of_each_relaxation_energy_from_ions_beyond_the_cell_eV": 0.32, "states": [{"charge": 2, "net_spin_μB": 0, "structure_in_HSE06": "One W lies on a 6-fold site of Ge, with 6 O at 1.89 to 1.92 Å.", "relaxation_energy_eV": {"HSE06": 0.86, "DD-r²SCAN": 0.92, "HISS": 0.95, "r²SCAN": 0.79}, "phonon_energy_meV": {"HSE06": 57, "DD-r²SCAN": 58, "HISS": 59, "r²SCAN": 55}, "Huang_Rhys_factor": {"HSE06": 13.0, "DD-r²SCAN": 14.0, "HISS": 14.0, "r²SCAN": 12.0}}, {"charge": 1, "net_spin_μB": 1, "structure_in_HSE06": "One W lies on a 6-fold site of Ge, with 6 O at 1.93 to 1.94 Å.", "relaxation_energy_eV": {"HSE06": 0.88, "DD-r²SCAN": 0.94, "HISS": 0.98, "r²SCAN": 0.81}, "phonon_energy_meV": {"HSE06": 57, "DD-r²SCAN": 58, "HISS": 59, "r²SCAN": 56}, "Huang_Rhys_factor": {"HSE06": 13.0, "DD-r²SCAN": 14.0, "HISS": 15.0, "r²SCAN": 12.0}}], "electron_capture": {"reaction": "W_Ge(+2) + e⁻ → W_Ge(+1)", "centre": "attractive", "energy_released_eV": {"HSE06": 2.27, "DD-r²SCAN": 3.04, "HISS": 3.09, "r²SCAN": 1.74}, "Marcus's_barrier_eV": {"HSE06": 0.56, "DD-r²SCAN": 1.2, "HISS": 1.17, "r²SCAN": 0.27}, "emitted_light_eV": {"HSE06": 1.39, "DD-r²SCAN": 2.1, "HISS": 2.12, "r²SCAN": 0.93}, "its_width_at_0_K_eV": {"HSE06": 0.58, "DD-r²SCAN": 0.6, "HISS": 0.62, "r²SCAN": 0.56}, "absorbed_light_that_frees_the_carrier_eV": {"HSE06": 3.13, "DD-r²SCAN": 3.96, "HISS": 4.05}, "doubts_on_the_cross_section": "An attractive centre often captures much faster through its hydrogen-like states.", "direct_multiphonon_cross_section_at_300_K_cm²": {"HSE06": 4.9e-19, "DD-r²SCAN": 5.2e-23, "HISS": 7.1e-23, "r²SCAN": 4.7e-17}, "its_range_among_the_hybrids_in_decades": 4.0, "in_HSE06": {"coupling_eV_per_u½Å": 0.019, "coupling_taken_at": "W_Ge(+1)", "Sommerfeld_factor_at_300_K": 13.0, "coefficient_at_300_K_cm³_per_s": 1.1e-11, "cross_section_cm²": {"150 K": 4.5e-19, "450 K": 1e-18}, "its_activation_energy_near_300_K_eV": 0.03}}, "hole_capture": {"reaction": "W_Ge(+1) + h⁺ → W_Ge(+2)", "centre": "repulsive", "energy_released_eV": {"HSE06": 1.51, "DD-r²SCAN": 1.96, "HISS": 1.95, "r²SCAN": 0.76}, "barrier_on_the_curves_eV": {"r²SCAN": 0.0}, "Marcus's_barrier_eV": {"HSE06": 0.12, "DD-r²SCAN": 0.28, "HISS": 0.25, "r²SCAN": 0.0}, "emitted_light_eV": {"HSE06": 0.64, "DD-r²SCAN": 1.04, "HISS": 0.99}, "its_width_at_0_K_eV": {"DD-r²SCAN": 0.59, "HISS": 0.6}, "absorbed_light_that_frees_the_carrier_eV": {"HSE06": 2.39, "DD-r²SCAN": 2.9, "HISS": 2.92, "r²SCAN": 1.58}, "doubts_on_the_cross_section": "The coupling along the line is very weak, as it is where symmetry forbids it, so other vibrations, or a band just past the edge, may carry the capture.", "direct_multiphonon_cross_section_at_300_K_cm²": {"HSE06": "under 1e-24", "DD-r²SCAN": "under 1e-24", "HISS": "under 1e-24", "r²SCAN": 1.3e-24}, "in_HSE06": {"coupling_eV_per_u½Å": 0.0, "coupling_taken_at": "W_Ge(+2)", "Sommerfeld_factor_at_300_K": 0.0022}}, "agreement_between_methods": {"the_level_lies": {"in the gap's lower half": "HSE06, DD-r²SCAN, HISS and r²SCAN"}, "the_lower_barrier_on_the_curves_is": {"the hole's": "HSE06, DD-r²SCAN, HISS and r²SCAN"}, "the_electron's_capture_is": {"inverted": "HSE06, DD-r²SCAN, HISS and r²SCAN"}, "the_hole's_capture_is": {"inverted": "HSE06, DD-r²SCAN and HISS", "not inverted": "r²SCAN"}, "range_of_λ_among_the_hybrids_as_percent_of_its_mean": 10}, "atoms_in_HSE06": {"orbital_that_takes_the_carrier": "By Löwdin's projections at x = 0.5 and one k-point, which can make like atoms differ, it has 72% on W1 (mostly d), and 1% on the half of the atoms that is furthest from the defect.", "bonds_and_near_distances_that_change_most_Å_from_+2_to_+1": ["Ge1–O2 1.954 → 1.887", "Ge2–O1 1.954 → 1.887", "Ge1–O3 1.953 → 1.887", "Ge2–O4 1.953 → 1.887", "O1–W1 1.887 → 1.944", "O2–W1 1.887 → 1.944"], "columns": "atom | place at x = 0, in Å from the defect's middle | move to x = 1, in Å | moments at x = 0 and 1, in μB | Bader charges likewise", "nearest_atoms": ["W1 | 0.00 0.00 0.00 | 0.00 0.00 0.00 | 0.00 0.77 | 3.32 2.96", "O1 | -0.86 -0.86 -1.44 | 0.00 0.00 -0.07 | 0.00 0.02 | -1.23 -1.26", "O2 | -0.86 -0.86 1.44 | 0.00 0.00 0.07 | 0.00 0.02 | -1.23 -1.26", "O3 | 0.86 0.86 1.44 | 0.00 0.00 0.07 | 0.00 0.02 | -1.23 -1.26", "O4 | 0.86 0.86 -1.44 | 0.00 0.00 -0.07 | 0.00 0.02 | -1.23 -1.26", "O5 | 1.36 -1.36 0.00 | 0.01 -0.01 0.00 | 0.00 0.00 | -1.25 -1.27", "O6 | -1.36 1.36 0.00 | -0.01 0.01 0.00 | 0.00 0.00 | -1.25 -1.27", "Ge1 | 0.00 0.00 2.96 | 0.00 0.00 -0.01 | 0.00 0.03 | 2.64 2.63", "Ge2 | 0.00 0.00 -2.96 | 0.00 0.00 0.01 | 0.00 0.03 | 2.64 2.63"]}, "curves_in_HSE06": {"columns": "x | Q in u½Å | the cell's energy in eV above its own minimum, of W_Ge(+2) | of W_Ge(+1). Brackets mark a point that the curve leaves out, as one charge's electrons are changing their state there or before it, and a dash one that wasn't obtained.", "points": ["-2.11 | -2.53 | 2.608 | (5.006)", "-1.57 | -1.88 | 1.406 | 3.607", "-1.03 | -1.24 | 0.605 | 2.286", "-0.51 | -0.61 | 0.143 | 1.258", "0.00 | 0.00 | 0.000 | 0.557", "0.25 | 0.30 | 0.034 | 0.314", "0.50 | 0.60 | 0.136 | 0.140", "0.75 | 0.90 | 0.305 | 0.035", "1.00 | 1.20 | 0.540 | 0.000", "1.50 | 1.80 | 1.205 | 0.141", "2.03 | 2.43 | 2.188 | 0.601", "2.57 | 3.08 | 3.474 | 1.402", "3.14 | 3.76 | (5.074) | 2.602"]}, "host_crystal": {"primitive_cell_Å": ["0.0000 0.0000 2.8701", "4.4116 0.0000 0.0000", "0.0000 4.4116 0.0000"], "supercell_matrix": [[3, 0, 2], [-3, 2, 0], [-3, 0, 2]], "nearest_image_Å": 12.3, "means_over_directions_in_r²SCAN": {"optical_permittivity": 4.02, "static_permittivity": 13.1, "mean_longitudinal_optical_phonon_meV": 91}, "masses_of_one_band_and_valley_in_HSE06": {"electron": {"density_of_states": 0.27, "harmonic_mean": 0.27}, "hole": {"density_of_states": 1.3, "harmonic_mean": 1.3}}}, "run_times": ["HSE06 relaxation and search for lower electronic states in our DFT code, 3 runs (144 atoms): 19 to 23 s each on one H100.", "HSE06 in our DFT code: both charges' relaxations, the points of both curves, and the searches for lower electronic states (144 atoms): 161 s on one H100.", "HSE06 relaxation of the perfect supercell, and band edges in the primitive cell, in our DFT code (144 atoms): 15 s on one H100.", "HSE06 electron–phonon couplings with the band edges in our DFT code (144 atoms): 112 s on one H100.", "DD-r²SCAN in our DFT code: both charges' relaxations, the points of both curves, and the searches for lower electronic states (144 atoms): 203 s on one H100.", "DD-r²SCAN relaxation of the perfect supercell, and band edges in the primitive cell, in our DFT code (144 atoms): 16 s on one H100.", "HISS in our DFT code: both charges' relaxations, the points of both curves, and the searches for lower electronic states (144 atoms): 207 s on one H100.", "HISS relaxation of the perfect supercell, and band edges in the primitive cell, in our DFT code (144 atoms): 26 s on one H100.", "r²SCAN in our DFT code: both charges' relaxations, the points of both curves, and the searches for lower electronic states (144 atoms): 751 s on 32 vCPUs (AMD EPYC 9755).", "r²SCAN relaxation of the perfect supercell, and band edges in the primitive cell, in our DFT code (144 atoms): 33 s on 32 vCPUs (Intel Xeon)."]}